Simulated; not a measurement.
{"formula": "CdMoTeO6", "space_group": "P-42_1m", "property": "second-order optical susceptibility", "method": {"name": "r²SCAN perturbation theory to third order, for the electrons at low frequency with the ions held, on the structure from r²SCAN+rVV10", "program": "The DFT code, with our own scripts for the figures over directions", "known_error": "In our tests on 17 crystals with gaps over 1.5 eV in r²SCAN, a main entry was typically 15% from the one measured with infrared light and at worst 3 times it, in NaNO₂, and small entries were far rougher."}, "notes": ["The response has local fields but no excitons, and keeps r²SCAN's own gap, which is about 3.6 eV on its k-mesh, though a mesh can miss the band edges.", "d is half of χ⁽²⁾, in Voigt's notation with x, y and z along a, b and c. Symmetry, and Kleinman's at low frequency, gives the entries that aren't listed, and all change sign in the inverted crystal.", "A powder's d is Kurtz and Perry's root mean square over orientations, which ignores phase matching. The largest d is a size, without its sign.", "Miller's ratio is the powder's d over the cube of the mean linear susceptibility.", "The values leave out spin–orbit coupling.", "The remaining notes are on the crystal's structure and ground state.", "In a wide-gap oxide of Ti, V, Nb, Ta, Mo or W, the gap in r²SCAN+rVV10 is typically 0 to 15% below the measured edge of absorption, by our tests."], "structure": {"cell": {"a": 5.261, "c": 8.991}, "sites": [["Cd", "2a", 0, 0, 0], ["Mo", "2c", 0, 0.5, 0.3155], ["Te", "2c", 0, 0.5, 0.7383], ["O", "4e", 0.1821, 0.6821, 0.4321], ["O", "4e", 0.2823, 0.7823, 0.7869], ["O", "4e", 0.306, 0.806, 0.1258]], "relaxed_in": "r²SCAN+rVV10", "starting_structure": "a measured one from the Crystallography Open Database"}, "values": {"powder_d_pm_per_V": 4.77, "largest_d_with_pump_and_harmonic_polarised_alike_pm_per_V": 6.52, "light_polarised_for_that_d": "at θ = 55° from z and φ = 45° from x", "d_pm_per_V": {"d14": 5.64}, "refractive_indices_for_light_polarised": {"across c": 2.197, "along c": 1.973}, "miller_ratio_pm_per_V": 0.11}, "ground_state": {"method": "r²SCAN+rVV10", "program": "dft", "energy_above_hull_meV_per_atom": 9, "magnetic_order": "none"}, "run_times": {"this_property": ["r²SCAN DFPT Raman tensors and χ⁽²⁾ with their ground state (18 atoms, 18 k-points, 48-point k-mesh for the density and further k-points of its own for the field's response): 55 s on 16 vCPUs (AMD EPYC)."]}}